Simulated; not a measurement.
{"series": "The residual resistivity of amorphous Ru–Zr", "what_changes": "the share of Zr", "about": "These values are gathered from the members' own records, and the series may have further members that aren't given here. A pair of members is compared in the methods that have both. The methods disagree on it if two put it in opposite orders, each by more than any stated margin, and it's otherwise too close to tell if one is within that margin. Signs are counted likewise. A percentage is null where the mean size is within the margin. Agreement between methods doesn't show that they're right.", "quantities": [{"quantity": "the residual resistivity, in µΩ·cm", "methods_and_checks": ["The Kubo–Greenwood formula on plane-wave DFT in VASP, with our own extrapolation from an added scattering rate η to none, in three glasses of about 140 atoms that a learned potential quenched, with their atoms at rest after relaxations by a learned potential and then PBEsol. The cells' scatter leaves a value unsure by several per cent or more, in all the methods alike, so close members' order is unsure. We haven't tested the size of the glass's cell, or the speed of its quench. This method missed its lab check on glasses. r²SCAN (or PBEsol, for one with moments) was off by a factor of 1.5 on average, where our limit for passing is 1.35, against the measured resistivities of 14 amorphous alloys of transition metals with Si, Al or N. It was too low for 12 of them, and sevenfold too low for the richest in Si. It also put two of Ti with Si in the wrong order, among three pairs that differ only in composition. All were of two elements, only one had N, and none had Cu, Ru, Rh, Ir, B, C, O or two transition metals."], "members": [{"member": "35.0 at.% Zr", "r²SCAN": 136.0, "PBEsol": 128.0, "LDA": 126.0}, {"member": "50.0 at.% Zr", "r²SCAN": 163.0, "PBEsol": 155.0, "LDA": 154.0}, {"member": "65.0 at.% Zr", "note": "A relaxation stopped early, with forces of up to 0.10 eV/Å and pressures of up to 0.2 GPa.", "r²SCAN": 152.0, "PBEsol": 140.0, "LDA": 137.0}], "agreement": {"margin": 10.0, "all methods": {"on_each_member's_sign": {"agree": 3, "disagree": 0}, "on_each_pair's_order": {"agree": 3, "disagree": 0}}, "PBEsol against r²SCAN": {"on_each_member's_sign": {"agree": 3, "disagree": 0}, "on_each_pair's_order": {"agree": 3, "disagree": 0}, "mean_difference": -9.33, "mean_absolute_difference_as_percent_of_the_mean_size": 6.2, "mean_absolute_difference_in_changes_between_members_as_percent_of_their_mean_size": 14.8}, "LDA against r²SCAN": {"on_each_member's_sign": {"agree": 3, "disagree": 0}, "on_each_pair's_order": {"agree": 3, "disagree": 0}, "mean_difference": -11.3, "mean_absolute_difference_as_percent_of_the_mean_size": 7.5, "mean_absolute_difference_in_changes_between_members_as_percent_of_their_mean_size": 22.2}}}]}